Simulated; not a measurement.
{"material": "BaTi₀.₇₅Ge₀.₂₅O₃/Ba₀.₅Ca₀.₅HfO₃ on BaTi₀.₇₅Ge₀.₂₅O₃(001)", "family": "junctions of perovskite oxides", "design": {"substrate": "BaTi0.75Ge0.25O3", "face": "001", "first": "BaTi0.75Ge0.25O3", "second": "Ba0.5Ca0.5HfO3"}, "junction": "BaTi₀.₇₅Ge₀.₂₅O₃/Ba₀.₅Ca₀.₅HfO₃ on BaTi₀.₇₅Ge₀.₂₅O₃(001)", "structure": "perovskite", "substrate": "BaTi₀.₇₅Ge₀.₂₅O₃", "face": "(001)", "method": {"program": "dft", "version": "0.2.0 for most permittivities and relaxations of superlattices", "settings": "PAW at 520 eV. Each layer is relaxed in r²SCAN as a strained bulk crystal. Its band edges are those of a dielectric-dependent hybrid, which is PBE0 with its share of exact exchange set once to the inverse of the layer's electronic permittivity in r²SCAN. r²SCAN adds the shifts from a finer k-mesh and from spin–orbit coupling. The potentials at the atoms of an r²SCAN superlattice line up the two layers, whose middles are held while the interfaces relax, and the barriers are the mean of its two interfaces'."}, "check_against_measurements": {"summary": "The barrier for holes was compared with five measured junctions (Schafranek et al., 2011; Treske et al., 2015; Baniecki et al., 2017; Kim et al., 2019; Hoffmann et al., 2026), which are too few for a verdict. Two of the five are photoemission values that their authors think 0.3 and 0.4 eV too small, and two more junctions were left out since laboratories disagree. Its mean error was 0.58 eV in a value, more than the measured values' mean size of 0.34 eV, and 0.43 eV in a change between two junctions, which beats predicting no change (0.73 eV) only through one of the five. Two barriers calculated as 1.1 eV were measured as 0.16 and 0.30 eV, and one calculated as −0.54 eV as 0.15 eV. HSE06, which hadn't been chosen beforehand, did better on the same five, with 0.37 eV in a value and 0.16 eV in a change. The barrier for electrons did worse than predicting no change, with a mean error of 1.2 eV on six junctions, whose values were derived from valence offsets and gaps, or from tunnelling fits that their authors call underestimates (Kim et al., 2017 and 2019; Cho et al., 2021). Alloys and the gaps are unchecked.", "properties": {"barrier for holes": {"bar": "missed, with too few cases, an error in a change of 0.43 eV, against a bar of 0.35 and 0.73 for predicting no change, and an error in a value of 0.58 eV, against a bar of 0.17", "least_change_taken_as_resolved": "0.75 eV"}}, "failed": {"barrier for electrons": "an error in a change of 0.83 eV, against a bar of 0.13 and 0.27 for predicting no change"}}, "warnings": "An alloy is one small ordered cell, the interfaces are undoped, and the atoms don't vibrate. Whether a layer could be grown, or would relax its strain, separate or take another structure, is untested. Each bulk layer keeps a centre of inversion, so a ferroelectric is calculated unpolarised. The superlattice's free planes can polarise. In five junctions with a titanate, barring their moves in the plane changed the r²SCAN line-up by up to 0.05 eV. Relaxed in the DFT code's r²SCAN, eleven alloys' lattice constants lay from 0.1% below to 0.8% above the interpolated ones, so an alloy's strains can be out by that much. Two B cations in equal amounts are in rock-salt order, whose gap may be far from a random alloy's. The layers share an AO plane at one interface and a BO₂ plane at the other, and the barriers are the mean of the two. Those planes leave no charge even where the cations' valences differ, so any electron gas is left out.", "definitions": "The barrier for electrons is the second layer's conduction edge less the first's, and that for holes is the first's valence edge less the second's. Of the four methods, the last is the result, and the only one that the check against measurements speaks of. The substrate only sets the lattice in the plane. Strain is positive under tension, against a lattice that in an alloy is interpolated linearly between calculated ones.", "barriers_from_the_first_layer_into_the_second_eV": {"r²SCAN": {"electrons": 1.868, "holes": 0.235}, "HSE06": {"electrons": 1.847, "holes": 0.227}, "dielectric-dependent hybrid": {"electrons": 2.028, "holes": 0.56}, "that hybrid with spin–orbit coupling": {"electrons": 2.006, "holes": 0.534}}, "calculated_alignment": "straddling (type I)", "layers": [{"material": "BaTi₀.₇₅Ge₀.₂₅O₃", "is_an_ordered_model_of_an_alloy": true, "strains_along_the_cell_vectors_in_the_plane_percent": [0.0, 0.0], "principal_strains_in_the_plane_percent": [0.0, 0.0], "strain_along_the_growth_percent": -0.11, "mean_bonds_A": {"Ti–O": 1.997, "Ge–O": 1.956}, "mean_B_O_B_angles_degrees": {"in the plane": 180.0, "across the plane": 180.0}, "electronic_permittivity_r2scan": 5.62, "share_of_exact_exchange": 0.178, "orbitals_of_the_edges_r2scan": {"valence": {"O 2p": 1.0}, "conduction": {"Ti 3d": 0.999}}, "gap_eV": {"r²SCAN": 2.192, "HSE06": 3.262, "dielectric-dependent hybrid": 3.352, "that hybrid with spin–orbit coupling": 3.346}, "structure_before_relaxing_A": {"symbols": ["O", "O", "O", "O", "O", "O", "O", "O", "O", "O", "O", "O", "Ti", "Ti", "Ti", "Ge", "Ba", "Ba", "Ba", "Ba"], "cell": [[5.622, 0.0, 0.0], [0.0, 5.622, 0.0], [0.0, 0.0, 7.95]], "positions": [[1.26495, 1.54605, -0.198768], [4.07595, 1.26495, 0.198768], [1.54605, 4.35705, -0.198768], [4.35705, 4.07595, 0.198768], [0.281075, 0.0, 1.9875], [2.529925, 2.811, 1.9875], [1.26495, 1.54605, 4.173768], [4.07595, 1.26495, 3.776232], [1.54605, 4.35705, 4.173768], [4.35705, 4.07595, 3.776232], [-0.281075, 0.0, 5.9625], [3.092075, 2.811, 5.9625], [0.0, 0.0, 0.0], [2.811, 2.811, 0.0], [0.0, 0.0, 3.975], [2.811, 2.811, 3.975], [2.811, 0.0, 1.9875], [0.0, 2.811, 1.9875], [2.811, 0.0, 5.9625], [0.0, 2.811, 5.9625]]}, "structure_after_relaxing_A": {"symbols": ["O", "O", "O", "O", "O", "O", "O", "O", "O", "O", "O", "O", "Ti", "Ti", "Ti", "Ge", "Ba", "Ba", "Ba", "Ba"], "cell": [[5.622, 0.0, 0.0], [0.0, 5.622, 0.0], [-5e-06, 1.5e-05, 7.941402]], "positions": [[1.40692, 1.406944, 7.941404], [4.215071, 1.406929, -0.0], [1.406925, 4.215087, 7.941402], [4.215075, 4.215072, -3e-06], [-5e-06, 9e-06, 1.993568], [2.810995, 2.811009, 2.022675], [1.425488, 1.425497, 3.970698], [4.196516, 1.425491, 3.970703], [1.425479, 4.196524, 3.970699], [4.196508, 4.196519, 3.970704], [5.622, 7e-06, 5.947834], [2.811001, 2.811007, 5.918727], [-0.0, -0.0, 0.0], [2.811, 2.811, 0.0], [-2e-06, 8e-06, 3.970701], [2.810998, 2.811008, 3.970701], [2.810998, 9e-06, 1.996717], [-7e-06, 2.811008, 1.996717], [2.810997, 6e-06, 5.944685], [2e-06, 2.811007, 5.944684]]}}, {"material": "Ba₀.₅Ca₀.₅HfO₃", "is_an_ordered_model_of_an_alloy": true, "strains_along_the_cell_vectors_in_the_plane_percent": [-2.63, -2.63], "principal_strains_in_the_plane_percent": [-2.63, -2.63], "strain_along_the_growth_percent": 2.73, "mean_bonds_A": {"Hf–O": 2.074}, "mean_B_O_B_angles_degrees": {"in the plane": 153.4, "across the plane": 159.4}, "electronic_permittivity_r2scan": 4.25, "share_of_exact_exchange": 0.235, "orbitals_of_the_edges_r2scan": {"valence": {"O 2p": 0.967, "Hf 4f": 0.008, "Ba 5p": 0.02}, "conduction": {"O 2p": 0.037, "Hf 5d": 0.962}}, "gap_eV": {"r²SCAN": 4.295, "HSE06": 5.336, "dielectric-dependent hybrid": 5.941, "that hybrid with spin–orbit coupling": 5.885}, "structure_before_relaxing_A": {"symbols": ["O", "O", "O", "O", "O", "O", "O", "O", "O", "O", "O", "O", "Hf", "Hf", "Hf", "Hf", "Ba", "Ca", "Ba", "Ca"], "cell": [[5.622, 0.0, 0.0], [0.0, 5.622, 0.0], [0.0, 0.0, 8.297761]], "positions": [[1.26495, 1.54605, -0.207436], [4.07595, 1.26495, 0.207436], [1.54605, 4.35705, -0.207436], [4.35705, 4.07595, 0.207436], [0.281111, 0.0, 2.07444], [2.529889, 2.811, 2.07444], [1.26495, 1.54605, 4.356316], [4.07595, 1.26495, 3.941445], [1.54605, 4.35705, 4.356316], [4.35705, 4.07595, 3.941445], [-0.281111, 0.0, 6.223321], [3.092111, 2.811, 6.223321], [0.0, 0.0, 0.0], [2.811, 2.811, 0.0], [0.0, 0.0, 4.148881], [2.811, 2.811, 4.148881], [2.811, 0.0, 2.07444], [0.0, 2.811, 2.07444], [2.811, 0.0, 6.223321], [0.0, 2.811, 6.223321]]}, "structure_after_relaxing_A": {"symbols": ["O", "O", "O", "O", "O", "O", "O", "O", "O", "O", "O", "O", "Hf", "Hf", "Hf", "Hf", "Ba", "Ca", "Ba", "Ca"], "cell": [[5.622, 0.0, 0.0], [0.0, 5.622, 0.0], [0.0, 0.0, 8.388986]], "positions": [[1.105173, 1.705827, 7.997597], [3.957531, 1.146537, 0.000197], [1.664469, 4.475463, 8.388788], [4.516827, 3.916173, 0.391388], [0.159832, 0.346314, 2.097246], [2.464441, 2.651391, 2.097246], [1.105173, 1.705827, 4.585881], [3.957531, 1.146537, 4.194296], [1.664469, 4.475463, 4.19469], [4.516827, 3.916173, 3.803104], [5.462168, -0.346314, 6.291739], [3.157559, 2.970609, 6.291739], [0.0, 0.0, -0.0], [2.811, 2.811, -0.0], [0.0, 0.0, 4.194493], [2.811, 2.811, 4.194493], [2.887332, -0.076394, 2.097246], [0.081584, 2.729271, 2.097246], [2.734668, 0.076394, 6.291739], [-0.081584, 2.892729, 6.291739]]}}], "superlattice": {"thicknesses_A": {"Ba₀.₅Ca₀.₅HfO₃": 23.1, "BaTi₀.₇₅Ge₀.₂₅O₃": 25.8}, "atoms_held": [1, 3, 6, 8, 11, 14, 17, 20, 23, 26, 29, 31, 34, 36, 39, 42, 45, 48, 51, 53, 56, 59, 63, 66, 70, 73, 76, 79, 82, 85, 89, 92, 95, 98, 102, 105, 108, 111, 115, 118], "structure_before_relaxing_A": {"symbols": ["O", "O", "O", "O", "O", "O", "O", "O", "O", "O", "O", "O", "O", "O", "O", "O", "O", "O", "O", "O", "O", "O", "O", "O", "O", "O", "O", "O", "O", "O", "O", "O", "O", "Hf", "Hf", "Hf", "Hf", "Hf", "Hf", "Hf", "Hf", "Hf", "Hf", "Hf", "Ba", "Ba", "Ba", "Ca", "Ca", "Ca", "Ba", "Ba", "Ca", "Ca", "Ca", "O", "O", "O", "O", "O", "O", "O", "O", "O", "O", "O", "O", "O", "O", "O", "O", "O", "O", "O", "O", "O", "O", "O", "O", "O", "O", "O", "O", "O", "O", "O", "O", "O", "O", "O", "O", "O", "O", "O", "Ti", "Ti", "Ti", "Ti", "Ti", "Ti", "Ti", "Ti", "Ti", "Ti", "Ge", "Ge", "Ge", "Ba", "Ba", "Ba", "Ba", "Ba", "Ba", "Ba", "Ba", "Ba", "Ba", "Ba", "Ba", "Ba"], "cell": [[5.622, 0.0, 0.0], [0.0, 5.622, 0.0], [-1.6e-05, 4.9e-05, 48.879268]], "positions": [[1.105157, 1.705876, 48.487879], [1.105173, 1.705827, 7.997597], [1.105173, 1.705827, 16.386583], [3.957531, 1.146537, 8.389183], [3.957531, 1.146537, 16.778169], [1.664453, 4.475512, 48.87907], [1.664469, 4.475463, 8.388788], [1.664469, 4.475463, 16.777774], [4.516827, 3.916173, 8.780374], [4.516827, 3.916173, 17.16936], [0.159832, 0.346314, 2.097246], [0.159832, 0.346314, 10.486232], [0.159832, 0.346314, 18.875218], [2.464441, 2.651391, 2.097246], [2.464441, 2.651391, 10.486232], [2.464441, 2.651391, 18.875218], [1.105173, 1.705827, 4.585881], [1.105173, 1.705827, 12.974867], [1.105173, 1.705827, 21.363853], [3.957531, 1.146537, 4.194296], [3.957531, 1.146537, 12.583282], [3.957531, 1.146537, 20.972268], [1.664469, 4.475463, 4.19469], [1.664469, 4.475463, 12.583676], [1.664469, 4.475463, 20.972662], [4.516827, 3.916173, 3.803104], [4.516827, 3.916173, 12.19209], [4.516827, 3.916173, 20.581076], [5.462168, 5.275686, 6.291739], [5.462168, 5.275686, 14.680725], [3.157559, 2.970609, 6.291739], [3.157559, 2.970609, 14.680725], [3.157559, 2.970609, 23.069711], [-0.0, -0.0, 0.0], [-0.0, 5.622, 8.388986], [-0.0, 5.622, 16.777972], [2.811, 2.811, 8.388986], [2.811, 2.811, 16.777972], [-0.0, 5.622, 4.194493], [-0.0, 5.622, 12.583479], [-0.0, 5.622, 20.972465], [2.811, 2.811, 4.194493], [2.811, 2.811, 12.583479], [2.811, 2.811, 20.972465], [2.887332, 5.545606, 2.097246], [2.887332, 5.545606, 10.486232], [2.887332, 5.545606, 18.875218], [0.081584, 2.729271, 2.097246], [0.081584, 2.729271, 10.486232], [0.081584, 2.729271, 18.875218], [2.734668, 0.076394, 6.291739], [2.734668, 0.076394, 14.680725], [5.540416, 2.892729, 6.291739], [5.540416, 2.892729, 14.680725], [5.540416, 2.892729, 23.069711], [1.406924, 1.406932, 25.055064], [1.406919, 1.406947, 32.996466], [1.406914, 1.406962, 40.937868], [4.21507, 1.406932, 25.055062], [4.215065, 1.406947, 32.996464], [4.21506, 1.406962, 40.937866], [4.215071, 1.406929, 0.0], [1.406929, 4.215075, 25.055062], [1.406924, 4.21509, 32.996464], [1.406919, 4.215105, 40.937866], [4.215074, 4.215075, 25.055059], [4.215069, 4.21509, 32.996461], [4.215064, 4.215105, 40.937863], [4.215075, 4.215072, -3e-06], [-6e-06, 5.622012, 27.04863], [-1.1e-05, 5.622027, 34.990032], [5.621984, 4.2e-05, 42.931434], [2.810994, 2.811012, 27.077737], [2.810989, 2.811027, 35.019139], [2.810984, 2.811042, 42.960541], [1.425487, 1.4255, 29.02576], [1.425482, 1.425515, 36.967162], [1.425477, 1.42553, 44.908564], [4.196515, 1.425494, 29.025765], [4.19651, 1.425509, 36.967167], [4.196505, 1.425524, 44.908569], [1.425478, 4.196527, 29.025761], [1.425473, 4.196542, 36.967163], [1.425468, 4.196557, 44.908565], [4.196507, 4.196522, 29.025766], [4.196502, 4.196537, 36.967168], [4.196497, 4.196552, 44.90857], [4e-06, 5.621995, 23.061494], [-1e-06, 5.62201, 31.002896], [-6e-06, 5.622025, 38.944298], [-1.1e-05, 5.62204, 46.8857], [2.811, 2.81101, 30.973789], [2.810995, 2.811025, 38.915191], [2.81099, 2.81104, 46.856593], [-1e-06, 5.622003, 25.055062], [-6e-06, 5.622018, 32.996464], [-1.1e-05, 5.622033, 40.937866], [2.810999, 2.811003, 25.055062], [2.810994, 2.811018, 32.996464], [2.810989, 2.811033, 40.937866], [2.811, 2.811, 0.0], [-3e-06, 5.622011, 29.025763], [-8e-06, 5.622026, 36.967165], [-1.3e-05, 5.622041, 44.908567], [2.810997, 2.811011, 29.025763], [2.810992, 2.811026, 36.967165], [2.810987, 2.811041, 44.908567], [2.810997, 5.622012, 27.051779], [2.810992, 5.622027, 34.993181], [2.810987, 4.2e-05, 42.934583], [-8e-06, 2.811011, 27.051779], [5.621987, 2.811026, 34.993181], [5.621982, 2.811041, 42.934583], [2.811001, 5.621994, 23.058345], [2.810996, 5.622009, 30.999747], [2.810991, 5.622024, 38.941149], [2.810986, 5.622039, 46.882551], [1e-06, 2.81101, 30.999746], [-4e-06, 2.811025, 38.941148], [-9e-06, 2.81104, 46.88255]]}, "structure_after_relaxing_A": {"symbols": ["O", "O", "O", "O", "O", "O", "O", "O", "O", "O", "O", "O", "O", "O", "O", "O", "O", "O", "O", "O", "O", "O", "O", "O", "O", "O", "O", "O", "O", "O", "O", "O", "O", "Hf", "Hf", "Hf", "Hf", "Hf", "Hf", "Hf", "Hf", "Hf", "Hf", "Hf", "Ba", "Ba", "Ba", "Ca", "Ca", "Ca", "Ba", "Ba", "Ca", "Ca", "Ca", "O", "O", "O", "O", "O", "O", "O", "O", "O", "O", "O", "O", "O", "O", "O", "O", "O", "O", "O", "O", "O", "O", "O", "O", "O", "O", "O", "O", "O", "O", "O", "O", "O", "O", "O", "O", "O", "O", "O", "Ti", "Ti", "Ti", "Ti", "Ti", "Ti", "Ti", "Ti", "Ti", "Ti", "Ge", "Ge", "Ge", "Ba", "Ba", "Ba", "Ba", "Ba", "Ba", "Ba", "Ba", "Ba", "Ba", "Ba", "Ba", "Ba"], "cell": [[5.622, 0.0, 0.0], [0.0, 5.622, 0.0], [-1.6e-05, 4.9e-05, 48.879268]], "positions": [[1.455232, 1.442098, 48.844028], [1.105173, 1.705827, 7.997597], [1.109852, 1.702684, 16.382049], [3.957531, 1.146537, 8.389183], [3.956426, 1.14928, 16.775164], [1.436039, 4.162708, 48.993379], [1.664469, 4.475463, 8.388788], [1.663362, 4.477914, 16.778784], [4.516827, 3.916173, 8.780374], [4.515576, 3.918673, 17.185701], [0.122696, 0.305441, 2.143664], [0.159832, 0.346314, 10.486232], [0.149923, 0.35666, 18.882636], [2.555296, 2.693751, 2.08295], [2.464441, 2.651391, 10.486232], [2.459373, 2.658285, 18.885665], [1.117195, 1.698605, 4.571147], [1.105173, 1.705827, 12.974867], [1.044315, 1.767988, 21.349513], [3.941093, 1.119936, 4.197058], [3.957531, 1.146537, 12.583282], [3.924646, 1.148232, 20.98735], [1.686502, 4.482423, 4.186503], [1.664469, 4.475463, 12.583676], [1.669624, 4.513429, 20.97093], [4.555596, 3.878131, 3.811528], [4.516827, 3.916173, 12.19209], [4.49178, 3.940554, 20.644382], [5.463365, 5.269224, 6.299004], [5.462168, 5.275686, 14.680725], [3.162084, 2.970734, 6.288226], [3.157559, 2.970609, 14.680725], [3.052872, 2.910827, 23.095577], [0.002274, -0.005857, 0.087422], [0.0, 5.622, 8.388986], [-0.001268, 5.625843, 16.780258], [2.811, 2.811, 8.388986], [2.808752, 2.813376, 16.780623], [-0.006739, 5.609782, 4.212285], [0.0, 5.622, 12.583479], [0.001026, 5.649536, 20.974075], [2.827764, 2.816755, 4.201654], [2.811, 2.811, 12.583479], [2.778004, 2.809945, 20.976833], [2.844513, 5.580338, 2.071548], [2.887332, 5.545606, 10.486232], [2.888792, 5.547859, 18.878802], [0.058452, 2.73078, 1.996654], [0.081584, 2.729271, 10.486232], [0.067924, 2.744459, 18.929726], [2.730248, 0.079048, 6.294383], [2.734668, 0.076394, 14.680725], [5.546492, 2.888123, 6.278176], [5.540416, 2.892729, 14.680725], [5.505065, 2.881559, 23.221399], [1.427657, 1.454018, 24.918186], [1.406919, 1.406947, 32.996466], [1.423363, 1.462387, 40.939949], [4.307765, 1.412881, 24.988969], [4.215065, 1.406947, 32.996464], [4.197077, 1.462136, 40.941808], [4.190819, 1.46808, 0.115634], [1.429753, 4.17173, 25.011695], [1.406924, 4.21509, 32.996464], [1.389492, 4.268956, 40.941627], [4.255724, 4.225365, 25.117785], [4.215069, 4.21509, 32.996461], [4.230322, 4.269273, 40.943523], [4.231057, 4.121833, 49.156029], [0.035041, 5.637644, 27.038991], [-1.1e-05, 5.622027, 34.990032], [5.624179, 5.6432, 42.929046], [2.805313, 2.781438, 27.072823], [2.810989, 2.811027, 35.019139], [2.806995, 2.823813, 42.974879], [1.42756, 1.420852, 29.030353], [1.425482, 1.425515, 36.967162], [1.429734, 1.43417, 44.932517], [4.200814, 1.415025, 29.017359], [4.19651, 1.425509, 36.967167], [4.198437, 1.42954, 44.911769], [1.432052, 4.19055, 29.014684], [1.425473, 4.196542, 36.967163], [1.417125, 4.214122, 44.911566], [4.197762, 4.194924, 29.004643], [4.196502, 4.196537, 36.967168], [4.209442, 4.216274, 44.889553], [-0.077503, 5.379504, 23.077313], [-0.000418, 5.617656, 31.000129], [-6e-06, 5.622025, 38.944298], [-0.038968, 5.598709, 46.876303], [2.81669, 2.810669, 30.966641], [2.810995, 2.811025, 38.915191], [2.842979, 2.857691, 46.839004], [-0.105063, 5.61287, 25.014291], [-6e-06, 5.622018, 32.996464], [-0.00166, 5.528928, 40.937443], [2.726811, 2.836979, 25.022188], [2.810994, 2.811018, 32.996464], [2.809883, 2.722565, 40.946182], [2.78459, 2.778094, 0.141517], [-0.005727, 5.628496, 29.013392], [-8e-06, 5.622026, 36.967165], [-0.019158, 5.596981, 44.89322], [2.803878, 2.811154, 29.016745], [2.810992, 2.811026, 36.967165], [2.804504, 2.80176, 44.933312], [2.792889, 5.623508, 27.05493], [2.810992, 5.622027, 34.993181], [2.803926, 5.613789, 42.941773], [-0.010928, 2.807459, 27.054748], [5.621987, 2.811026, 34.993181], [5.621879, 2.791428, 42.94399], [2.75978, 5.659515, 23.107049], [2.809977, 5.619848, 30.998404], [2.810991, 5.622024, 38.941149], [2.801394, 5.626833, 46.865527], [2.7e-05, 2.81222, 30.997522], [-4e-06, 2.811025, 38.941148], [-0.002933, 2.803453, 46.877723]]}}, "run_times": ["r²SCAN relaxation of a strained layer in the DFT code, 4 runs (20 atoms): 38 to 91 s each on 16 vCPUs (Intel Xeon).", "r²SCAN bands and permittivity of a strained layer in the DFT code, 2 runs (20 atoms): 44 to 199 s each on 16 vCPUs (AMD EPYC, Intel Xeon).", "r²SCAN, HSE06, dielectric-dependent hybrid and spin–orbit levels of a strained layer in the DFT code, 2 runs (20 atoms): 225 to 442 s each on 16 vCPUs (Intel Xeon).", "r²SCAN relaxation of the superlattice (120 atoms): 608 s on 16 vCPUs (Intel Xeon)."]}